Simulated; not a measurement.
{"formula": "Ca4BiAsO", "space_group": "I4mm", "property": "dielectric response", "method": {"name": "r²SCAN perturbation theory, at 0 K", "program": "dft", "known_error": "In our tests against measurements, in r²SCAN, electronic permittivities of main-group and closed-shell compounds were typically 4% too high (65 crystals), and static ones under 20 were 4% off (85, mostly measured at room temperature)."}, "notes": ["In our tests on crystals that have gaps under 1.5 eV and no Pb or Bi, the electronic permittivity was up to 40% off.", "The indices and the reflectance, at normal incidence, hold well below the gap and above the vibrations, and the polarisability is by Clausius and Mossotti's relation. A single permittivity is a mean over directions, and the single index and the reflectance follow from the mean electronic permittivity. The principal indices are listed lowest first, and the birefringence is their spread.", "Tensors have x along a and y in the plane of a and b, and a Born tensor is that of the atom at its site's listed position, with a row for each direction of the field. An element's sites are numbered in the structure's order.", "The listed frequencies are harmonic, at Γ and transverse, with each degenerate set given once. Stability away from Γ wasn't calculated.", "The static permittivity is for a cell that keeps its shape, so it leaves out any part from a piezoelectric strain.", "The values leave out spin–orbit coupling.", "The remaining notes are on the crystal's structure and ground state.", "Without spin–orbit coupling, the gap in r²SCAN of a compound of Pb, Bi or Po can be far wider than the real one, as it is in PbTe and Bi₂Te₃.", "With spin–orbit coupling a gap in r²SCAN is usually too narrow, so it needn't be nearer the real one than the gap without."], "caution": "Some of these results are doubtful; see the notes after them.", "structure": {"cell": {"a": 4.613, "c": 16.346}, "sites": [["Ca", "2a", 0, 0, 0], ["Ca", "2a", 0, 0, 0.348], ["Ca", "4b", 0, 0.5, 0.1556], ["Bi", "2a", 0, 0, 0.8023], ["As", "2a", 0, 0, 0.5283], ["O", "2a", 0, 0, 0.142]], "relaxed_in": "r²SCAN", "starting_structure": "a calculated one from the Open Quantum Materials Database"}, "values": {"static_permittivity": 18.6, "electronic_permittivity": 7.69, "ionic_permittivity": 10.9, "refractive_index": 2.77, "principal_refractive_indices": [2.711, 2.803, 2.803], "birefringence": 0.093, "reflectance_below_the_gap": 0.221, "electronic_polarisability_Å3_per_formula_unit": 28.7, "static_permittivity_tensor": [[20.5, 0, 0], [0, 20.5, 0], [0, 0, 14.8]], "electronic_permittivity_tensor": [[7.86, 0, 0], [0, 7.86, 0], [0, 0, 7.35]], "born_charges_e": [{"site": "Ca1", "mean": 2.39, "tensor": [[2.38, 0, 0], [0, 2.38, 0], [0, 0, 2.41]]}, {"site": "Ca2", "mean": 2.21, "tensor": [[2.37, 0, 0], [0, 2.37, 0], [0, 0, 1.87]]}, {"site": "Ca3", "mean": 2.27, "tensor": [[2.61, 0, 0], [0, 1.89, 0], [0, 0, 2.32]]}, {"site": "Bi", "mean": -2.77, "tensor": [[-2.84, 0, 0], [0, -2.84, 0], [0, 0, -2.64]]}, {"site": "As", "mean": -3.17, "tensor": [[-3.05, 0, 0], [0, -3.05, 0], [0, 0, -3.43]]}, {"site": "O", "mean": -3.19, "tensor": [[-3.37, 0, 0], [0, -3.37, 0], [0, 0, -2.84]]}], "infrared_active_frequencies_cm-1": [76, 108, 115, 140, 147, 148, 177, 251, 255, 337, 362], "permittivity_that_each_adds": [0.05, 5.34, 0.48, 0.0, 0.0, 1.47, 1.41, 0.48, 0.07, 0.51, 1.07], "other_optical_frequencies_cm-1": [143], "highest_polar_longitudinal_frequency_cm-1": 405}, "ground_state": {"method": "r²SCAN", "program": "dft", "energy_above_hull_meV_per_atom": 2, "magnetic_order": "none"}, "notes_on_the_results": {"notes": ["The k-mesh may be coarse for the vibrations. It wasn't refined further, since a small error in their forces would change the static permittivity by under 4%.", "Of the 10.9 that the ions add to the mean permittivity, 5.34 comes from the vibration at 108 cm⁻¹ (kinetic energy 69% Ca and 30% As), 1.47 from that at 148 cm⁻¹ (82% Ca) and 1.41 from that at 177 cm⁻¹ (60% As and 40% Ca). The polar vibrations' mean frequency, weighted by what each adds and taken over inverse squares, is 132 cm⁻¹.", "The lowest optical vibration's kinetic energy is 45% Bi, 32% As and 21% Ca, and the highest one's 80% O and 20% Ca."]}, "run_times": {"this_property": ["r²SCAN DFPT Γ-point phonons, permittivity and Born charges with their ground state (7 atoms, 100 k-points, 600-point k-mesh for the density and further k-points of its own for the field's response): 55 s on 16 vCPUs (AMD EPYC)."]}}